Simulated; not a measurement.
{"film": "amorphous In–Zn oxide (In:Zn = 5:1)", "defect": "an oxygen vacancy", "method": "Plane-wave PAW DFT in VASP 6.6.1, with the potentials In_d, Ga_d_GW, Zn, O and H, at 450 eV, in a periodic amorphous cell of about 72 metal atoms, made self-consistent at the one k-point (¼, ¼, ¼). Each run begins with a rough one in PBEsol, which in a charged cell gives a BRMIX warning, as it starts from neutral atoms. Every run is a single point at a structure that r²SCAN relaxed in our DFT code, in a cell that a learned potential had quenched. A defect's structure is a minimum from a search about one site. It needn't be the lowest there, nor its charge the stable one. The cell has one defect for about 100 O, and a uniform background cancels any charge. Its O are matched to the perfect film's by the least movement, which also names any vacant site, and a distance from the defect is from the nearest of that site and its H. The O K edge is the absorption of X-rays by one O's 1s electron, in the dipole approximation, as the mean of three polarisations. The cell is made self-consistent, without spin, with a whole 1s electron or half of one taken from that O and from the cell, in the meta-GGA r²SCAN or LAK. With that density held, the empty levels are found at four special k-points. A line's energy is its level, plus the cost in total energy of the whole hole in the same functional, plus one constant for each method, which puts crystalline ZnO's highest peak at 537.6 eV, the median of seven published spectra, which span 1.1 eV. Lines are Gaussians, 1 eV wide at half height, and there are no vibrations or excitations of a second electron. Everything is for 528 to 548 eV. The edge is where the cross-section first reaches 0.25 Mb, the mean energy is weighted by it, and a peak is a maximum that stands out by 3% of the highest. An initial-state shift is the depth of r²SCAN's 1s level with no hole, less the mean in the perfect cell. For that, the levels of the half of the atoms that lie furthest from the defect are aligned with the perfect cell's. The O is the hydroxyl's, or at a vacancy the one within 4 Å whose level the vacancy changes most, up or down. It's compared with the O at the same site of the perfect film. A film's spectrum would be the mean over all its O. The initial-state shifts aren't corrected for the charged defect's periodic images or background. In, Ga and Zn count as bonded to O within 2.65, 2.35 and 2.5 Å, and to H within 2.45, 2.2 and 2.25, and H to O within 1.3.", "film's_making": "The film is modelled by 7 cubic, periodic and stoichiometric cells of 174 atoms, with no surface and no hydrogen of their own. A learned potential cooled each from a melt, at 30 K/ps from 1,900 to 700 K, at no pressure. Most compositions were cooled more slowly, but those like this one then tend to crystallise. 1 more of this film's cells was dropped for beginning to crystallise. r²SCAN relaxed the cells to zero pressure, though a cube keeps a shear stress of about 1 GPa, and aged them: it put a vacancy (neutral, and +2) or a proton at each O, or a hydride beside each metal atom, relaxed, undid that and relaxed again, and kept any form that was over 0.04 eV lower with no O–O or metal–metal bond. A wider search can still find lower ones. A sputtered or ALD film isn't made so, and its structure may differ.", "known_errors": "At three sites in r²SCAN with a whole hole, a 3×3×3 mesh in place of the four k-points changed the cross-section by 1% on average, and moved the edge and peaks by at most 0.1 eV, though a faint peak can come or go. No larger cell was tried, and no second code has repeated a spectrum.", "lab_check": "Six measured peaks of crystalline β-Ga₂O₃, In₂O₃ and Mg(OH)₂ were compared with our nearest ones. On the scale that we had fixed beforehand, from the highest peaks of ZnO and MgO, r²SCAN's with a whole hole were 1.0 eV off on average, or 30% of the peaks' spacing, which misses our bar of 15%. That matched different peaks of MgO, so after seeing the spectra we set the scale here on ZnO alone. On it the miss is 0.5 eV (15%) with a whole hole in either functional, which is no fresh test. Half a hole does as well on the oxides, but gives no separate first peak in the hydroxide. The heights weren't checked, and we found no measured spectrum of a film like these or of a defect.", "series": "O K edges: oxygen vacancies in amorphous In–Zn oxide (In:Zn = 5:1)", "cell": {"name": "cell 5, site 113", "atoms_with_no_defect": "In60 Zn12 O102", "side_Å": 13.24, "film's_density_g/cm³": 6.63}, "charge": "+2", "metals_about_the_vacant_site_in_the_perfect_film": "In2Zn", "atoms_within_4_Å_of_the_defect_or_described_below,_by_their_numbers_in_this_cell,_xyz_in_Å": "the vacant site: 0.00 0.00 0.00; O 76: 0.18 1.86 -0.15; Zn 68: -1.46 1.26 1.17; In 37: 0.69 1.02 -1.99; In 23: 0.61 -2.29 0.63; O 148: 1.88 -0.94 1.54; O 88: -0.92 -2.49 -0.72; O 81: -2.68 -0.31 1.20; Zn 65: 2.98 -0.27 0.08; Zn 71: 1.05 0.12 2.88; O 102: -0.84 0.58 3.00; Zn 69: -2.70 -1.68 -0.17; O 80: 2.13 -2.19 -0.91; O 156: -1.42 1.62 -2.41; O 131: 0.54 -0.71 -3.11; O 168: 2.78 0.60 -1.70; O 96: -0.76 -2.46 2.39; O 109: -2.55 2.49 -0.09; In 50: 0.82 3.28 1.23; In 20: -1.09 -1.97 -2.86; O 140: -2.86 -1.01 -2.03; Zn 70: 2.42 -1.25 -2.62; O 130: 1.44 2.04 2.93; In 1: -1.13 3.48 -1.30", "about_this_form": ["A wider search in r²SCAN has since found a lower form at this site and charge.", "The perfect film here is a lower form of the cell, to which the search for this defect led."], "O": "atom 76", "is": "the most changed O within 4 Å", "neighbours_(and_how_many_O_each_metal_has)": "In at 2.08 Å (5 O), In at 2.09 Å (5 O), Zn at 2.18 Å (5 O), In at 2.38 Å (5 O)", "from_the_defect_Å": 1.88, "in_the_perfect_film": "In at 2.04 Å (5 O), In at 2.07 Å (6 O), In at 2.11 Å (5 O)", "moved_from_there_Å": 1.2, "initial-state_shift_in_r²SCAN_eV": 0.68, "of_which_the_change_from_the_perfect_film_eV": 1.08, "absorption_in_the_perfect_film": {"cross-section_in_Mb_at_every_0.5_eV_from_528_eV": {"r²SCAN, whole hole": "0.00 0.00 0.00 0.01 0.05 0.12 0.23 0.41 0.60 0.71 0.75 0.76 0.79 0.76 0.60 0.53 0.58 0.57 0.60 0.61 0.56 0.48 0.48 0.56 0.59 0.55 0.51 0.50 0.55 0.56 0.53 0.47 0.40 0.35 0.35 0.35 0.33 0.33 0.35 0.39 0.42", "r²SCAN, half a hole": "0.00 0.00 0.01 0.03 0.08 0.16 0.28 0.44 0.61 0.75 0.77 0.81 0.90 0.82 0.69 0.67 0.67 0.73 0.79 0.73 0.61 0.53 0.60 0.68 0.67 0.63 0.61 0.64 0.67 0.68 0.63 0.54 0.46 0.45 0.42 0.39 0.38 0.40 0.42 0.45 0.49", "LAK, whole hole": "0.00 0.00 0.00 0.02 0.06 0.13 0.25 0.43 0.58 0.66 0.73 0.78 0.80 0.73 0.57 0.54 0.57 0.55 0.57 0.58 0.53 0.46 0.45 0.53 0.58 0.55 0.51 0.50 0.53 0.54 0.51 0.45 0.38 0.33 0.34 0.34 0.33 0.33 0.35 0.39 0.42"}, "peaks_in_eV_(and_Mb)": {"r²SCAN, whole hole": "534.1 (0.80), 537.3 (0.62), 539.8 (0.59), 542.4 (0.56)", "r²SCAN, half a hole": "534.0 (0.91), 537.0 (0.79), 539.6 (0.69), 542.4 (0.68)", "LAK, whole hole": "533.9 (0.80), 537.3 (0.58), 540.0 (0.58), 542.3 (0.54)"}, "edge_eV": {"r²SCAN, whole hole": 531.05, "r²SCAN, half a hole": 530.9, "LAK, whole hole": 531.01}, "mean_energy_eV": {"r²SCAN, whole hole": 538.52, "r²SCAN, half a hole": 538.62, "LAK, whole hole": 538.5}}, "absorption_with_the_defect": {"cross-section_in_Mb_at_every_0.5_eV_from_528_eV": {"r²SCAN, whole hole": "0.00 0.00 0.00 0.00 0.01 0.03 0.10 0.25 0.56 0.92 1.20 1.23 1.04 0.87 0.68 0.49 0.43 0.44 0.50 0.58 0.63 0.61 0.52 0.42 0.36 0.37 0.39 0.40 0.41 0.43 0.48 0.53 0.51 0.49 0.45 0.41 0.42 0.39 0.35 0.34 0.33", "r²SCAN, half a hole": "0.00 0.00 0.00 0.00 0.02 0.06 0.15 0.32 0.56 0.85 1.13 1.26 1.29 1.20 0.88 0.64 0.57 0.59 0.64 0.73 0.77 0.75 0.63 0.50 0.44 0.45 0.45 0.46 0.47 0.52 0.60 0.62 0.61 0.57 0.51 0.51 0.47 0.41 0.39 0.37 0.36", "LAK, whole hole": "0.00 0.00 0.00 0.00 0.01 0.04 0.11 0.29 0.63 1.00 1.24 1.17 0.94 0.78 0.62 0.46 0.42 0.42 0.46 0.56 0.61 0.58 0.51 0.41 0.35 0.35 0.38 0.39 0.40 0.42 0.47 0.53 0.51 0.49 0.45 0.41 0.42 0.38 0.34 0.33 0.31"}, "peaks_in_eV_(and_Mb)": {"r²SCAN, whole hole": "533.3 (1.26), 538.1 (0.63), 543.5 (0.53)", "r²SCAN, half a hole": "534.0 (1.29), 538.1 (0.77), 543.4 (0.62)", "LAK, whole hole": "533.1 (1.25), 538.0 (0.61), 543.6 (0.53)"}, "edge_eV": {"r²SCAN, whole hole": 531.51, "r²SCAN, half a hole": 531.33, "LAK, whole hole": 531.43}, "mean_energy_eV": {"r²SCAN, whole hole": 538.36, "r²SCAN, half a hole": 538.41, "LAK, whole hole": 538.31}}, "change_from_the_perfect_film_eV": {"edge": {"r²SCAN, whole hole": 0.45, "r²SCAN, half a hole": 0.43, "LAK, whole hole": 0.42}, "mean energy": {"r²SCAN, whole hole": -0.16, "r²SCAN, half a hole": -0.22, "LAK, whole hole": -0.19}}, "run_times": ["r²SCAN ground state, with core levels and field gradients, in VASP, 2 runs (173 to 174 atoms): 522 to 750 s each on 16 vCPUs (AMD EPYC, Intel Xeon).", "r²SCAN single point with a core hole, and its absorption at that density, in VASP, 2 runs (173 to 174 atoms): 1,734 to 2,785 s each on 16 vCPUs (AMD EPYC, Intel Xeon).", "r²SCAN single point with half a core hole, and its absorption at that density, in VASP, 2 runs (173 to 174 atoms): 2,437 to 2,493 s each on 16 vCPUs (AMD EPYC).", "LAK single point with a core hole, and its absorption at that density, in VASP, 2 runs (173 to 174 atoms): 1,565 to 2,085 s each on 16 vCPUs (AMD EPYC, Intel Xeon).", "LAK ground state, with core levels and field gradients, in VASP, 2 runs (173 to 174 atoms): 640 to 706 s each on 16 vCPUs (AMD EPYC, Intel Xeon)."]}